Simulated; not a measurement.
{"formula": "TiP2O6F2", "space_group": "P-3m1", "property": "shifts of the vibrations at Γ with pressure", "method": {"name": "harmonic modes at Γ, from force constants by displacements in r²SCAN+rVV10, in cells with 2% less and more volume, with the shape and atoms relaxed", "program": "The DFT code, with our own scripts for the modes and their slopes", "known_error": "In our tests on 14 insulators without moments, half of 62 measured slopes, all under 10 cm⁻¹ per GPa, were met within 0.4, and nine in ten within 1.1."}, "notes": ["A Grüneisen parameter is −d ln ν/d ln V, and a slope is that times the frequency over the bulk modulus, both at zero pressure and 0 K.", "A line whose frequency is imaginary or zero is given no shift.", "Polar modes are taken at their transverse frequencies.", "A negative frequency is an imaginary one.", "The remaining notes are on the crystal's structure and ground state.", "The gap in r²SCAN+rVV10 is typically 20 to 30% too narrow, by our tests."], "caution": "Some of these results are doubtful; see the notes after them.", "structure": {"cell": {"a": 5.239, "c": 5.78}, "sites": [["Ti", "1a", 0, 0, 0], ["P", "2d", "1/3", "2/3", 0.2616], ["O", "6i", 0.173, 0.827, 0.1934], ["F", "2d", "1/3", "2/3", 0.5293]], "relaxed_in": "r²SCAN+rVV10", "starting_structure": "a calculated one, made by putting other elements into a structure from the Materials Project or the Crystallography Open Database and relaxing it with the learned potential PET-OMat"}, "values": {"highest_mode_slope_cm-1_per_GPa": null, "highest_mode_gruneisen_parameter": null, "least_gruneisen_parameter_of_modes_from_50_cm-1": null, "modes": [{"frequency_cm-1": -45, "symmetry": "A2g", "allowed_in": "neither Raman nor infrared", "gruneisen_parameter": null, "slope_cm-1_per_GPa": null, "kinetic_energy_and_motion": "O 100%; turns PO₃F groups"}, {"frequency_cm-1": -45, "symmetry": "Eg", "allowed_in": "Raman", "gruneisen_parameter": null, "slope_cm-1_per_GPa": null, "kinetic_energy_and_motion": "O 81%; turns PO₃F groups"}, {"frequency_cm-1": 183, "symmetry": "Eu", "allowed_in": "infrared", "gruneisen_parameter": null, "slope_cm-1_per_GPa": null, "kinetic_energy_and_motion": "F 57%, O 39%; turns PO₃F groups"}, {"frequency_cm-1": 189, "symmetry": "A1u", "allowed_in": "neither Raman nor infrared", "gruneisen_parameter": null, "slope_cm-1_per_GPa": null, "kinetic_energy_and_motion": "O 100%; turns PO₃F groups"}, {"frequency_cm-1": 201, "symmetry": "Eg", "allowed_in": "Raman", "gruneisen_parameter": null, "slope_cm-1_per_GPa": null, "kinetic_energy_and_motion": "F 71%, O 16%; shifts PO₃F groups"}, {"frequency_cm-1": 269, "symmetry": "A1g", "allowed_in": "Raman", "gruneisen_parameter": null, "slope_cm-1_per_GPa": null, "kinetic_energy_and_motion": "P 39%, O 33%, F 28%; shifts PO₃F groups"}, {"frequency_cm-1": 284, "symmetry": "Eu", "allowed_in": "infrared", "gruneisen_parameter": null, "slope_cm-1_per_GPa": null, "kinetic_energy_and_motion": "Ti 61%, O 34%"}, {"frequency_cm-1": 361, "symmetry": "Eu", "allowed_in": "infrared", "gruneisen_parameter": null, "slope_cm-1_per_GPa": null, "kinetic_energy_and_motion": "O 83%; bends PO₃F groups"}, {"frequency_cm-1": 412, "symmetry": "A2u", "allowed_in": "infrared", "gruneisen_parameter": null, "slope_cm-1_per_GPa": null, "kinetic_energy_and_motion": "Ti 77%"}, {"frequency_cm-1": 415, "symmetry": "Eg", "allowed_in": "Raman", "gruneisen_parameter": null, "slope_cm-1_per_GPa": null, "kinetic_energy_and_motion": "O 91%; bends PO₃F groups"}, {"frequency_cm-1": 465, "symmetry": "A2u", "allowed_in": "infrared", "gruneisen_parameter": null, "slope_cm-1_per_GPa": null, "kinetic_energy_and_motion": "O 60%, P 25%; bends PO₃F groups"}, {"frequency_cm-1": 516, "symmetry": "A1g", "allowed_in": "Raman", "gruneisen_parameter": null, "slope_cm-1_per_GPa": null, "kinetic_energy_and_motion": "O 70%, F 16%; bends PO₃F groups"}, {"frequency_cm-1": 570, "symmetry": "Eg", "allowed_in": "Raman", "gruneisen_parameter": null, "slope_cm-1_per_GPa": null, "kinetic_energy_and_motion": "O 51%, P 39%; bends PO₃F groups"}, {"frequency_cm-1": 603, "symmetry": "Eu", "allowed_in": "infrared", "gruneisen_parameter": null, "slope_cm-1_per_GPa": null, "kinetic_energy_and_motion": "O 47%, P 31%; bends PO₃F groups"}, {"frequency_cm-1": 897, "symmetry": "A2u", "allowed_in": "infrared", "gruneisen_parameter": null, "slope_cm-1_per_GPa": null, "kinetic_energy_and_motion": "F 58%, P 39%; stretches P–F"}, {"frequency_cm-1": 903, "symmetry": "A1g", "allowed_in": "Raman", "gruneisen_parameter": null, "slope_cm-1_per_GPa": null, "kinetic_energy_and_motion": "F 56%, P 37%; stretches P–F"}, {"frequency_cm-1": 1070, "symmetry": "Eg", "allowed_in": "Raman", "gruneisen_parameter": null, "slope_cm-1_per_GPa": null, "kinetic_energy_and_motion": "O 61%, P 39%; stretches P–O antisymmetrically"}, {"frequency_cm-1": 1073, "symmetry": "Eu", "allowed_in": "infrared", "gruneisen_parameter": null, "slope_cm-1_per_GPa": null, "kinetic_energy_and_motion": "O 58%, P 41%; stretches P–O antisymmetrically"}, {"frequency_cm-1": 1093, "symmetry": "A2u", "allowed_in": "infrared", "gruneisen_parameter": null, "slope_cm-1_per_GPa": null, "kinetic_energy_and_motion": "O 93%; stretches P–O symmetrically"}, {"frequency_cm-1": 1171, "symmetry": "A1g", "allowed_in": "Raman", "gruneisen_parameter": null, "slope_cm-1_per_GPa": null, "kinetic_energy_and_motion": "O 89%; stretches P–O symmetrically"}], "bulk_modulus_GPa": 23, "percent_change_of_axes_for_1_percent_of_volume": {"a": 0.02, "c": 0.96}}, "ground_state": {"method": "r²SCAN+rVV10", "program": "dft", "energy_above_hull_meV_per_atom": 0, "magnetic_order": "none"}, "notes_on_the_results": {"notes": ["An imaginary frequency means that in r²SCAN+rVV10 the crystal would distort along that vibration. Moving the atoms along the vibration at 45i cm⁻¹ would lower the space group to P-3.", "No shift counts as a value, since the structure is unstable as calculated.", "Its harmonic spectrum, by frozen waves, has a mode of 47i cm⁻¹ at Γ, so the crystal may distort at 0 K, and all of this is for the undistorted structure."]}, "run_times": {"this_property": ["r²SCAN+rVV10 relaxation in a fixed cell, 5 runs (11 atoms, 336 k-points): from 6 s (2 steps) to 12 s (4 steps) on 16 vCPUs (AMD EPYC), summing to 44 s.", "r²SCAN+rVV10 finite-difference Γ-point phonons with their ground state, 3 runs (11 atoms, 5×5×5 k-mesh): 27 to 71 s each on 16 vCPUs (Intel Xeon), summing to 2.2 min.", "Together these used 47 vCPU-minutes."]}}